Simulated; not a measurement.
{"formula": "YAg2", "space_group": "I4/mmm", "property": "surface energy and work function", "of": {"face": "(1 1 0)", "termination": "YAg2, with YAg2 at 2.63 Å beneath it as cut"}, "method": {"name": "r²SCAN on a slab", "program": "dft", "known_error": "In our r²SCAN tests, work functions were 0.2 eV too low on average and up to 0.7 (37 faces of 16 crystals), and five elements' mean surface energies within 21% of measurement; compounds' are untested."}, "notes": ["The surface stress is rough: in our test on one face of a metal, it went from 0.8 to 1.9 N/m with the mesh and the thickness.", "The cut breaks 16.5 Y–Ag (3.06 Å) and 8.3 Ag–Ag (3.01 Å) bonds per nm², for the two new faces together.", "The slab is bare and stoichiometric. A learned potential (PET-OMat) chose its cut and starting positions, from which r²SCAN relaxed it. A reconstruction may have been missed, and no other thickness was tried."], "caution": "The crystal's structure or ground state is in some doubt; see the notes after the results.", "values": {"surface_energy_J_per_m2": 1.04, "work_function_eV": 3.64, "tensile_surface_stress_averaged_over_directions_N_per_m": 1.3, "outer_atoms_move_out_from_slab_middle_A": {"Y": 0.1, "Ag": -0.12}}, "structure": {"cell": {"a": 3.715, "c": 9.226}, "sites": [["Y", "2a", 0, 0, 0], ["Ag", "4e", 0, 0, 0.3291]], "relaxed_in": "r²SCAN", "starting_structure": "a calculated one from the Materials Project", "slab": {"atoms": 18, "thickness_A": 15.8, "surface_cell": {"a": 5.25, "b": 5.31, "gamma": 119.7}}}, "ground_state": {"method": "r²SCAN", "program": "dft", "energy_above_hull_meV_per_atom": 0, "magnetic_order": "none"}, "notes_on_the_results": {"notes": ["The remaining notes are on the crystal's structure and ground state.", "Learned potentials relaxed some other structures of this formula and put them higher, and DFT didn't calculate them, so one may still be lower."]}, "run_times": {"this_property": ["The learned potential PET-OMat, first guess at the structure, which DFT may not use (3 atoms): 7 s on 4 vCPUs (AMD EPYC).", "The learned potential PET-OMat, screening and relaxations of candidate slabs, 3 runs (at most 112 atoms): from 17 s (1 face) to 56 s (12 faces) on 16 vCPUs, summing to 99 s.", "r²SCAN relaxation in a fixed cell, 2 runs (cell with vacuum, 4 steps): 34 s (9 atoms, 100 k-points) and 63 s (18 atoms, 49 k-points) on 4 vCPUs (AMD EPYC).", "r²SCAN relaxation in a fixed cell, 3 runs (cell with vacuum, 4 steps): from 19 s (15 atoms, 100 k-points) to 1.8 min (30 atoms, 40 k-points) on 16 vCPUs (AMD EPYC), summing to 2.6 min.", "r²SCAN single point, 4 runs (cell with vacuum): from 22 s (18 atoms, 121 k-points) to 1.9 min (30 atoms, 90 k-points) on 16 vCPUs, summing to 3.4 min.", "r²SCAN single point, 5 runs: from 6 s (3 atoms, 15×15×15 k-mesh) to 54 s (6 atoms, 1,710 k-points) on 4 vCPUs (AMD EPYC), summing to 2.2 min.", "Together these used 2.3 vCPU-hours.", "These runs were for 5 cuts of its faces together."]}}